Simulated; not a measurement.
{"formula": "Pr3(BO3)2Cl3", "space_group": "P6_3/m", "property": "effective masses", "method": {"name": "r²SCAN without spin–orbit coupling or phonons, as the bare bands' conductivity masses, averaged over each edge's carriers at 300 K", "program": "Our DFT code and BoltzTraP2 26.3.1"}, "notes": ["A carrier's mass is the harmonic mean over directions.", "The distance to the next band is the least at one k-point, among the states within 0.1 eV of the edge.", "Real 4f levels, which are left out, can lie within the gap, and then take the place of a band edge.", "Coordinates of k are in the reciprocal axes of the conventional cell.", "The remaining notes are on the crystal's structure and ground state.", "Pr is calculated as trivalent, with its 4f electrons held in the core, so their moment and levels are left out. Its PAW file is pslibrary's, regenerated with an added f projector that was set by agreement with VASP.", "Pr's filled 4f level can really lie above the anions' bands, and narrow the gap greatly.", "The gap in r²SCAN is usually too narrow, unless a real 4f level lies inside it."], "caution": "Some of these results are doubtful; see the notes after them.", "values": {"electron_mass_mₑ": 5.1, "electron_masses_by_direction_mₑ": {"in the ab plane": 9.0, "along c": 2.8}, "electron_density_of_states_mass_mₑ": 8.1, "effective_density_of_conduction_states_at_300_K_per_cm3": 5.8e+20, "conduction_bottom_at": "near k = (0.25, 0, 0)", "distance_to_the_next_conduction_band_eV": 0.0, "hole_mass_mₑ": 2.7, "hole_masses_by_direction_mₑ": {"in the ab plane": 1.9, "along c": 23}, "hole_density_of_states_mass_mₑ": 4.8, "effective_density_of_valence_states_at_300_K_per_cm3": 2.6e+20, "valence_top_at": "Γ", "distance_to_the_next_valence_band_eV": 0.0}, "structure": {"cell": {"a": 9.213, "c": 5.801}, "sites": [["Pr", "6h", 0.0507, 0.3866, 0.25], ["B", "4f", "1/3", "2/3", 0.5142], ["O", "12i", 0.1712, 0.6345, 0.0017], ["Cl", "6h", 0.2401, 0.2035, 0.25]], "relaxed_in": "r²SCAN", "starting_structure": "a guess, made by putting other elements into another crystal's structure, and relaxing or resizing it with learned potentials"}, "ground_state": {"method": "r²SCAN", "program": "our DFT code", "energy_above_hull_meV_per_atom": 3, "magnetic_order_without_4f_moments": "none"}, "notes_on_the_results": {"on_the_method": {"known_error": "We have no test on bands as narrow as its electrons', whose masses depend strongly on the functional, and whose real carriers often hop as small polarons."}}, "run_times": {"this_property": ["Our DFT code, r²SCAN single point with band energies, 5 runs (28 atoms, 36 k-points): from 4 s (bands at 20 k-points) to 62 s (bands at 320 k-points) on 16 vCPUs, summing to 3.0 min.", "Our DFT code, r²SCAN single point with band energies (28 atoms, 36 k-points, bands at 2 k-points): 9 s on 4 vCPUs (Intel Xeon).", "BoltzTraP2, band interpolation and Boltzmann transport (28 atoms, 15 bands, 219 irreducible k-points): 5 s on 4 vCPUs (Intel Xeon).", "Together these used 48 vCPU-minutes."]}}